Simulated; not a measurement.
{"formula": "Sr4Mg", "space_group": "I4/mmm", "property": "magnetic ground state among collinear orders", "method": {"name": "r²SCAN", "program": "dft", "known_error": "On metals with no moment on V to Ni or in an f shell in our tests, it told rightly whether a magnet has a net moment or is an antiferromagnet in 4 of 7, gave moments to 7 of 18 that have no magnetic order, and made weak magnets' moments several times too large. Its competing phases and elements may have used one too. Put on one zero, their energies agreed within 0.13 meV per atom in nine of ten, but about one magnetic run in fifty ended in another state."}, "notes": ["The moments are spins alone, and a site's is that within a sphere whose radius is about 0.4 of its atom's shortest bond."], "caution": "Some of these results are doubtful; see the notes after them.", "structure": {"cell": {"a": 4.251, "c": 27.195}, "sites": [["Sr", "4e", 0, 0, 0.1917], ["Sr", "4e", 0, 0, 0.425], ["Mg", "2a", 0, 0, 0]], "relaxed_in": "r²SCAN", "starting_structure": "a calculated one from the Alexandria database"}, "values": {"magnetic_order": "ferromagnetic", "kind_of_order_is_decided_in_this_method": false, "net_moment_μB_per_formula_unit": 0.41, "magnetisation_T": 0.02, "site_moments_μB": {"Mg": 0.06}, "spin_polarisation_at_fermi_level_percent": -15, "list_of_orders": [{"order": "parallel spins", "energy_meV_per_magnetic_atom": 0}, {"order": "no moments", "energy_meV_per_magnetic_atom": 23}]}, "ground_state": {"method": "r²SCAN", "program": "dft", "energy_above_hull_meV_per_atom": 23}, "notes_on_the_results": {"notes": ["By their coarse meshes of k-points, the list's energies can be several meV off.", "The polarisation is averaged over about 0.1 eV, and is negative since it favours the minority spin.", "The magnetic order is undecided, since no order with opposed spins was tried. The values are for parallel spins. DFT often gives a metal weak moments that the real one lacks, so this one's may not be real.", "This is the lowest state found from two collinear starts. The list's distances and energies, per Mg, are from rougher runs with fewer k-points, on the structure relaxed from parallel spins. With the two compared states relaxed and with the full k-points, the best other state lies 15.1 meV per Mg higher. Most of the moment lies outside the spheres of the atoms that count as magnetic, so these energies aren't couplings between those atoms' spins."]}}